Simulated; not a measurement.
{"formula": "Nb5Si2As", "space_group": "I4/mcm", "property": "electric field gradients and quadrupole couplings", "method": {"name": "r²SCAN", "program": "dft", "known_error": "In our tests on 74 crystals, 83 quadrupole couplings of various elements lay typically 10% from the measured ones, and within 25% four times in five, though small ones can be far off."}, "notes": ["The gradients are for atoms at rest. Vzz is the tensor's principal value of largest size. A coupling is the size of eQVzz/h, for the isotope's tabulated quadrupole moment Q (Stone, IAEA, INDC(NDS)-0833, 2021). A site's number counts its element's sites in the structure's order."], "caution": "Some of these results are doubtful; see the notes after them.", "values": {"sites": {"Nb1": {"Vzz_1e21_V_per_m2": 9.33, "asymmetry": 0.0, "isotope": "93Nb", "quadrupole_coupling_size_MHz": 72.2, "highest_NQR_line_MHz": 12.0}, "Nb2": {"Vzz_1e21_V_per_m2": 4.63, "asymmetry": 0.39, "isotope": "93Nb", "quadrupole_coupling_size_MHz": 35.8, "highest_NQR_line_MHz": 5.9}, "Si": {"Vzz_1e21_V_per_m2": 2.16, "asymmetry": 0.49}, "As": {"Vzz_1e21_V_per_m2": 5.87, "asymmetry": 0.0, "Vzz_axis": "along c (towards a neighbouring Nb)", "isotope": "75As", "quadrupole_coupling_size_MHz": 44.1, "highest_NQR_line_MHz": 22.1}}}, "structure": {"cell": {"a": 6.603, "c": 11.906}, "sites": [["Nb", "4c", 0, 0, 0], ["Nb", "16l", 0.1647, 0.6647, 0.1476], ["Si", "8h", 0.3704, 0.8704, 0], ["As", "4a", 0, 0, 0.25]], "relaxed_in": "r²SCAN", "starting_structure": "a calculated one from the Alexandria database"}, "ground_state": {"method": "r²SCAN", "program": "dft", "energy_above_hull_meV_per_atom": 3, "magnetic_order": "none"}, "notes_on_the_results": {"notes": ["By Löwdin's projections, As's p orbital along the axis of Vzz holds 1.18 electrons, and the two across it 1.22 each on average. These counts move charge from anions to cations, so they compare only between sites with like neighbours, and to about 0.03 electron. In our tests an imbalance of under 0.2 electron followed the gradient poorly.", "At Nb1, Nb2 and Si, a coarser mesh of k-points may change the gradient by up to a quarter, or by 0.04 × 10²¹ V/m² where it is small."]}, "run_times": {"this_property": ["r²SCAN single point with electric field gradients, 2 runs (16 atoms): 9 s (432 k-points) and 11 s (800 k-points) on 16 vCPUs (AMD EPYC).", "r²SCAN single point (16 atoms, 432 k-points): 14 s on 16 vCPUs (AMD EPYC).", "Together these used 9.1 vCPU-minutes."]}}